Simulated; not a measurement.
{"material": "amorphous C₅₃Si₂₆N₁₄O₇ at 2.955 g/cm³", "nominal_atomic_percent": {"C": 53.0, "N": 14.0, "O": 7.0, "Si": 26.0}, "how_its_cells_were_made": "Learned potentials (NEPs) cooled 6 melts of about 100 atoms (starting temperature 4500 to 4800 K) at 10 to 40 K/ps, at the stated density. Of several coolings of each, the amorphous one of lowest energy was annealed by the learned potential PET-MAD. The amorphous ones were 3 from NEP89. VASP, in r²SCAN+rVV10 without spin, then relaxed each glass's atoms at 0 K. Springs hindered gas molecules from forming while it was hot, and O from bonding to C or H. The density is an input. So fast a quench leaves far more dangling bonds than a real film has, and the composition may really crystallise or unmix.", "cell": "Number 1 of 3. One cell's values scatter about the glass's.", "atoms_in_the_cell": {"C": 53, "N": 14, "O": 7, "Si": 26}, "structure": {"method": "A learned potential's quench, last relaxed in r²SCAN+rVV10 by our DFT code.", "cubic_cell_side_angstrom": 9.8, "positions_angstrom": {"C": [[5.51, 2.25, 3.34], [1.1, 3.66, 6.72], [4.97, 0.88, 3.36], [3.87, 0.72, 4.25], [9.14, 5.36, 6.48], [1.95, 8.22, 6.43], [2.45, 6.42, 1.34], [1.15, 5.16, 4.75], [4.33, 6.07, 2.94], [1.27, 1.91, 2.98], [0.83, 6.39, 4.17], [4.43, 7.52, 3.28], [6.18, 2.7, 4.62], [3.87, 8.01, 4.48], [7.0, 1.68, 5.09], [9.4, 5.01, 2.02], [9.43, 8.62, 4.03], [0.5, 9.34, 3.18], [9.49, 3.67, 2.74], [1.83, 0.8, 6.21], [3.54, 3.78, 7.04], [5.3, 9.69, 2.45], [0.27, 9.45, 7.62], [0.94, 3.28, 3.21], [3.42, 1.95, 4.78], [8.15, 9.21, 4.47], [0.79, 0.85, 7.17], [2.41, 3.16, 6.55], [5.19, 6.54, 5.86], [0.93, 8.25, 7.38], [1.57, 6.01, 8.19], [4.86, 8.35, 2.29], [0.55, 4.7, 6.0], [3.9, 5.94, 1.48], [4.61, 4.98, 3.72], [1.52, 2.84, 0.24], [0.06, 2.78, 9.68], [1.91, 4.28, 3.65], [2.68, 6.1, 7.38], [2.3, 9.37, 5.71], [0.68, 7.14, 8.29], [7.89, 0.81, 4.3], [9.64, 7.33, 4.49], [2.84, 7.13, 6.45], [3.88, 7.12, 5.56], [1.31, 4.98, 9.08], [8.8, 1.46, 3.49], [8.5, 2.64, 2.71], [2.55, 1.94, 5.84], [0.3, 0.94, 3.19], [3.3, 9.3, 4.7], [3.65, 5.09, 7.44], [2.18, 3.98, 9.63]], "N": [[8.35, 2.76, 7.42], [7.54, 7.17, 6.92], [5.69, 6.43, 9.12], [9.36, 0.17, 0.47], [7.37, 5.5, 4.26], [5.4, 9.19, 9.65], [5.25, 3.79, 9.43], [8.08, 5.13, 9.02], [7.37, 0.26, 7.94], [6.7, 4.35, 1.65], [7.25, 8.35, 4.83], [7.05, 1.63, 0.79], [6.95, 6.71, 1.46], [6.26, 4.47, 7.04]], "O": [[5.79, 1.89, 7.45], [3.57, 3.02, 1.82], [2.93, 0.46, 1.11], [3.96, 0.86, 8.43], [5.29, 9.11, 6.81], [2.96, 8.3, 9.22], [8.18, 7.9, 9.24]], "Si": [[9.52, 4.59, 0.16], [7.95, 4.37, 7.36], [3.7, 9.64, 9.64], [6.47, 0.04, 1.1], [1.72, 7.53, 0.18], [7.62, 5.51, 2.56], [6.25, 7.99, 6.13], [2.35, 1.89, 1.54], [0.33, 8.72, 1.49], [3.72, 3.42, 3.61], [3.86, 4.25, 0.6], [8.69, 9.43, 8.75], [1.35, 5.74, 2.56], [8.7, 6.64, 8.04], [5.11, 3.33, 7.79], [0.19, 2.5, 7.81], [8.26, 6.56, 5.37], [6.73, 2.73, 2.1], [7.97, 8.06, 1.19], [7.35, 1.58, 6.86], [8.79, 1.72, 0.93], [5.28, 5.9, 7.55], [6.49, 5.07, 0.12], [5.56, 0.25, 8.1], [5.26, 7.22, 0.82], [5.91, 4.84, 5.0]]}}, "density": {"method": "It's an input.", "g_per_cm3": 2.95}, "pressure": {"method": "The static pressure at that density, in r²SCAN+rVV10 by our DFT code.", "known_error": "It was within 1.5 GPa of VASP's in 19 films. It depends on the quench, and isn't a prediction of a deposited film's stress.", "caution": "Some of these results are doubtful; see the notes after them.", "gpa": 11.1, "notes_on_the_results": {"caution": ["At this density the quenched network is strongly compressed, so the values below aren't those of a film that is free of stress."]}}, "thermal_conductivity": {"method": "Calculated by the harmonic theory of Allen and Feldman, in r²SCAN+rVV10 without spin, by our plane-wave PAW DFT code. That relaxed the cell's atoms again at its volume, to 0.003 eV/Å, and found its force constants by perturbation theory, at 500 eV and the k-point (¼, ¼, ¼). They were interpolated to 4×4×4 wavevectors. The long-ranged forces of the Born charges are left out in this cell, where the filled and empty levels at that k-point, which may be a defect's, lie within 0.5 eV, and the levels there are smeared by 0.05 eV. A mode's diffusivity sums its couplings to the others by the heat flux, and we gave that sum's delta function a Gaussian's standard deviation of 2.1 meV, which is four spacings of the lower half of the modes. The modes have Bose–Einstein statistics, and the structure is frozen at every temperature. Anharmonicity, the long free paths of sound waves, any electrons' heat and a film's interfaces are left out.", "known_error": "It failed its check, and can read far too low. For 17 films of silicon nitride, silicon and carbon at room temperature, it gave a median 0.7 of the measured value, and 0.4 to 1.0 for eight in ten. It told them apart no better than one constant does. Hydrogenated silicon came out at a third of the measured value, and a bulk diamond-like carbon at under a tenth. Three carbon films read 0.8 to 1.5 at room temperature, and 0.4 to 0.9 at 100 K.", "cautions": ["Some of these results are doubtful; see the notes after them."], "at_300_k_w_per_m_k": 1.37, "along_x_y_and_z_at_300_k_w_per_m_k": [1.28, 1.64, 1.17], "by_temperature_w_per_m_k": {"100 K": 0.46, "150 K": 0.774, "200 K": 1.03, "250 K": 1.22, "300 K": 1.37, "400 K": 1.56, "500 K": 1.68, "600 K": 1.76}, "notes_on_the_results": {"cautions": ["In this cell, halving or doubling the Gaussian changes the value at 100 K by 11%."]}}, "notes_on_the_results": {"remarks": ["3 of the 6 melts ended with crystallites or stacked layers, and are left out."]}, "run_times": ["r²SCAN+rVV10 relaxation, perturbation theory and Allen–Feldman sums in our DFT code (100 atoms): 420 s on 16 vCPUs (AMD EPYC)."]}